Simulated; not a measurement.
{"property": "adsorption energy", "adsorbate": "Hf(NMe2)4", "adsorbate_name": "tetrakis(dimethylamido)hafnium", "adsorbate_formula": "C8H24HfN4", "surface": "bare TaC(100)", "series": ["Adsorption of Hf(NMe2)4 on the bare (100) faces of cubic nitrides and carbides, changing the compound"], "definition": "The energy of the slab with one adsorbate, less those of the relaxed clean slab and the free adsorbate, so that a negative one means binding. It has no zero-point, thermal or spin–orbit term.", "method": "Plane-wave PAW DFT, with a dipole correction and Gaussian smearing of 0.2 eV, extrapolated to none. r²SCAN+rVV10 relaxed the slabs at a cutoff of 570 eV with a shifted 3×3 mesh, and their energies are single points with a shifted 4×4 mesh. rev-vdW-DF2 and vdW-DF2 each relaxed the lowest structure and its references again, with no search of its own (so a looser form may be lower in it) and with the slab scaled to its own lattice, at 510 eV (570 for vdW-DF2). The free adsorbate is in a box, at Γ with 0.01 eV of smearing, relaxed from a conformer that the learned potential OrbMol chose. The DFT code's cutoffs are the middle of a smooth edge, and its single points have its search for lower electronic states. The slab's runs have no spin.", "slab": "The slab was cut from the bulk crystal, with 4 atomic layers. The lowest 2 are held at the bulk's places. Its cell has 52 Ta and 52 C, and one adsorbate on one side, which is 0.78 per nm².", "search": "The learned potential PET-MAD with D3 and another learned potential proposed poses from 240 starts and 48 further moves. DFT took a few steps in 9 trials, and went on to relax 2. The search was for the whole molecule, and didn't look for its reactions, whose products may lie much lower. Starts were put in contact, so a barrier may lie between the gas and a structure here.", "known_errors": "Against 5 measured energies of small molecules on RuO₂, IrO₂ and TiN, r²SCAN+rVV10 failed our check. It missed them by 0.47 eV on average (41% of their mean), mostly binding too strongly. The other methods' errors in the energies were 31% in rev-vdW-DF2, 17% in vdW-DF2 and 36% in RPBE. None of those adsorbates had Hf. Against the RPA on its own structures, on Cu, Ru, Mo and TiN, r²SCAN+rVV10 bound molecules more strongly by 0.42 eV on average (44%, in 38 cases), and atoms and radicals by 0.45 eV (12%, in 17). rev-vdW-DF2 did so by 21% and 13%. In 70 random cases, two searches that were at least as thorough as this one differed by over 0.05 eV in five (by up to 1.2 eV, or about 50%), and in a sixth only one of them found a minimum with the molecule whole. So a lower structure is missed in a few per cent or more. In 25 cases, 1.3 to 2 times the area moved the energy by 0.02 eV on average (1%), and 0.19 at most. On ten metallic faces two more held layers moved CO's and O's energies by 0.06 eV on average (2%), and by 0.13 at most.", "adsorption_energy_eV": {"r²SCAN+rVV10": -3.67, "rev-vdW-DF2": -3.17, "vdW-DF2": -2.09}, "agreement": "The 3 functionals agree on the sign. They span 1.58 eV, or 43% of r²SCAN+rVV10's value.", "log10_of_the_desorption_rate_per_s": {"about": "Only an estimate, which takes the binding energy for the barrier. Its prefactor of 1e16 per second is assumed, and could be off by two or three powers of ten. Each 0.1 eV of error in the energy is about another, and r²SCAN+rVV10 mostly binds too strongly, so the true rate is probably higher, and may lie outside the range. A reaction may come first.", "150 °C": {"r²SCAN+rVV10": -28, "range_over_the_functionals": [-28, -9]}, "300 °C": {"r²SCAN+rVV10": -16, "range_over_the_functionals": [-16, -2]}}, "in_r²SCAN+rVV10": {"geometry": {"about": "A bond here is a distance within 0.4 Å of the sum of two covalent radii, or 0.3 Å with H.", "binding": "Its Hf is bonded to 1 C of the surface; 3 of its N are each bonded to 1 Ta of the surface.", "bonds_to_the_surface": {"adsorbate Hf (which had bonds to 4 N) to surface C (which had bonds to 5 Ta)": {"ang": [2.34], "bond_index_ICOBI": [0.5]}, "adsorbate N (which had bonds to 2 C and 1 Hf) to surface Ta (which had 5 C among its neighbours)": {"ang": [2.31, 2.31, 2.4], "bond_index_ICOBI": [0.43, 0.43, 0.34]}}, "height_of_its_lowest_N_over_the_outermost_C_and_Ta_ang": 2.36, "its_most_changed_bonds_free_and_adsorbed_ang": {"Hf–N": [[2.034, 2.237], [2.035, 2.236], [2.034, 2.125], [2.034, 2.099]], "C–N": [[1.445, 1.473], [1.445, 1.472], [1.449, 1.473], [1.449, 1.472]], "C–H": [[1.096, 1.085], [1.092, 1.083], [1.092, 1.1], [1.096, 1.089]]}, "largest_move_in_the_slab_but_for_H_ang": {"Ta": 0.22}, "shortest_distance_to_its_periodic_images_ang": 3.81}, "parts_of_the_energy_eV": {"straining_the_slab": 0.75, "straining_the_adsorbate": 2.41, "between_its_periodic_images_without_the_slab": -0.02, "joining_the_two_in_those_shapes": -6.81}, "rVV10's_term_within_the_whole_eV": -1.33, "bader_charges_e": {"net_on_the_adsorbate's_atoms": -0.21, "at_its_closest_bonds_before_and_after": {"adsorbate Hf (which had bonds to 4 N)": [2.4, 2.34], "surface C (which had bonds to 5 Ta)": [-1.88, -2.07], "adsorbate N (which had bonds to 2 C and 1 Hf)": [-1.27, -1.26], "surface Ta (which had 5 C among its neighbours)": [1.98, 2.1]}}, "dipole_of_the_free_adsorbate_debye": 0.01, "work_function_clean_and_covered_eV": [3.62, 2.81], "d_band_centre_of_the_clean_site_from_the_fermi_level_eV": {"Ta": 0.38}, "structure": {"about": "In Å, from the slab's nearest atom, with z along the outward normal.", "cell_ang": [[11.354, 0.0, 0.0], [0.0, 11.354, 0.0], [0.0, 0.0, 31.0]], "adsorbate": ["Hf 0.07 2.30 2.44", "C -1.51 -0.31 2.87", "N -0.22 0.09 2.30", "C 0.79 -0.71 3.02", "H -1.78 -1.34 2.57", "H -1.46 -0.28 3.97", "H -2.32 0.33 2.53", "H 0.84 -0.42 4.08", "H 1.77 -0.61 2.57", "H 0.52 -1.78 2.96", "C 2.59 4.05 2.81", "N 2.15 2.73 2.32", "C 3.15 1.77 2.81", "H 3.60 4.26 2.43", "H 1.93 4.84 2.46", "H 2.65 4.08 3.90", "H 2.97 0.78 2.40", "H 3.15 1.71 3.90", "H 4.15 2.09 2.49", "C -2.38 3.94 2.87", "N -1.06 4.22 2.30", "C -0.56 5.39 3.04", "H -2.77 2.97 2.52", "H -3.13 4.69 2.55", "H -2.33 3.94 3.96", "H 0.35 5.79 2.59", "H -1.31 6.20 3.00", "H -0.37 5.14 4.09", "C -1.36 1.95 5.25", "N -0.14 2.24 4.53", "C 0.90 2.48 5.51", "H -2.20 1.75 4.58", "H -1.24 1.07 5.90", "H -1.65 2.79 5.91", "H 1.86 2.70 5.05", "H 0.65 3.33 6.17", "H 1.04 1.61 6.17"], "nearest_atoms_of_the_slab": ["Ta 0.00 0.00 0.00", "Ta -0.87 4.42 0.00", "C -0.41 2.22 0.15", "Ta 1.84 2.66 -0.06", "C 1.35 4.86 0.00", "C 2.23 0.45 0.00", "C -2.18 -0.41 -0.04", "C -3.04 3.97 -0.05", "C 3.99 3.10 -0.03", "Ta 3.54 5.30 -0.18", "Ta -2.65 1.77 -0.15", "Ta 4.43 0.89 -0.19", "C 0.46 -2.16 0.02", "C -1.29 6.59 0.02", "Ta -1.73 -2.61 -0.18", "Ta 2.65 -1.72 -0.17", "Ta 0.91 7.03 -0.17", "Ta -3.48 6.16 -0.17", "C 5.71 5.71 0.02", "C 6.58 1.34 0.03", "Ta -4.34 -0.86 -0.18", "Ta 6.13 3.53 -0.19", "C 4.83 -1.28 0.01", "C -3.91 -3.02 0.02", "C 3.09 7.46 0.01"]}}, "as_the_other_functionals_relaxed_it": {"rev-vdW-DF2": {"lattice_longer_by_percent": 0.2, "bond_from_its_Hf_to_C_ang": 2.37}, "vdW-DF2": {"lattice_longer_by_percent": 2.3, "bond_from_its_Hf_to_C_ang": 2.4}}, "orbital_levels_from_the_vacuum_eV": {"about": "An empty level within 1.2 eV of the vacuum is left out.", "r²SCAN+rVV10": {"free_adsorbate": {"highest_filled": -4.74}}}, "runs_below": "They are those on the slab with its adsorbate, and any that ran out of memory. The references' had like inputs, and are left out with their warnings. The first steps were stopped after six on purpose, which the DFT code can call a failure.", "run_times": ["run in the DFT code that needed more memory, 11 runs: 73 to 675 s each on 8 vCPUs (AMD EPYC, Intel Xeon).", "relaxations with a learned potential, and not DFT (141 atoms): 55 s on one shared H100.", "search for poses with the learned potential PET-MAD-S 1.6.0 and D3 (141 atoms): 1,999 s on 16 vCPUs (Intel Xeon).", "r²SCAN+rVV10 first steps from several poses in the DFT code, 3 runs (141 atoms): 743 to 6,577 s each on 16 vCPUs (Intel Xeon).", "r²SCAN+rVV10 relaxation, 2 runs (141 atoms): 1,680 to 2,443 s each on 16 vCPUs (AMD EPYC, Intel Xeon).", "run in the DFT code that needed more memory, 2 runs: 826 to 1,138 s each on 16 vCPUs (Intel Xeon).", "r²SCAN+rVV10 single point (141 atoms): 685 s on 32 vCPUs (AMD EPYC).", "rev-vdW-DF2 relaxation (141 atoms): 2,035 s on 16 vCPUs (Intel Xeon).", "rev-vdW-DF2 single point (141 atoms): 474 s on 16 vCPUs (Intel Xeon).", "vdW-DF2 relaxation (141 atoms): 1,199 s on 16 vCPUs (Intel Xeon).", "vdW-DF2 single point (141 atoms): 320 s on 32 vCPUs (Intel Xeon)."]}